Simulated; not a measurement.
{"formula": "Dy2O3", "space_group": "Ia-3", "property": "a dopant's or impurity's charge states, levels and formation energy", "of": {"defect": "Ca on Dy's site", "site": ["Dy", "8a", 0, 0, 0]}, "series": ["Guests on Dy's site in Dy2O3 (Ia-3)", "Ca on Dy's site in different crystals"], "results": {"r²SCAN": {"method": {"name": "r²SCAN supercell at one k-point, searched from several starting structures in PBEsol, corrected for its size, and set against HSE06's band edges, with the energies of the states that are stable or nearly so from a larger supercell of 160 atoms", "program": "VASP 6.6.1 for the supercells and the alignment of the band edges, and our DFT code for the host's permittivities, gap in HSE06 and competing phases, with our own scripts for the search, the relaxations and the size correction", "known_error": "As it's run here, 23 levels of single acceptors were 0.20 eV from measured ones on average, or 48% of their mean depth, and mostly too deep. It gave no value for 1 more, which may be the harder ones. The tests of the method as it's run here weren't blind: the calculation, and our rules for which values count, were refined after results on those cases had been seen, though nothing was fitted to them. With earlier builds and no larger supercell, a blind test missed our pass mark on 15 acceptors, whose depths were 0.20 eV from measured ones on average (75% of the mean depth), and mostly too large. Localised holes have come out as much as 0.8 eV too deep, which for Zn in Ga₂O₃ was 108% of the measured depth. Formation energies were checked only for 8 interstitial 3d metals in Si, and were 0.43 eV (16%) from measured ones on average, and mostly too low.", "formation_energies": "They are VASP's, all lowered by 0.30 eV, which is our DFT code's difference from it on single points at a charge of −1, each with its own elements. That is because VASP's PAW files here are lighter. For these runs in our DFT code, VASP's structures were stretched evenly by 0.67% in length, to its own lattice for this crystal. The codes' difference can change with the guest's valence and bonds, so at another charge most of that shift may not apply."}, "values": {"host_band_gap_in_HSE06_eV": 5.45, "stable_charges": [1, 0, -1], "transition_levels": [{"charges": "+1/0", "above_valence_band_eV": null, "below_conduction_band_eV": null}, {"charges": "0/-1", "rests_on": "the carrier's orbital in the distorted cell without it, which avoids self-interaction", "above_valence_band_eV": 0.97, "below_conduction_band_eV": 4.48, "kind": "hole localised at the defect"}], "formation_energy_with_fermi_level_at_valence_band_top_eV": {"+1": 1.19, "0": 1.58, "-1": 2.54}, "formation_energy_with_fermi_level_in_mid_gap_eV": -0.18, "growth_for_these_energies": {"favours_the_defect": "most", "chemical_potentials_from_elements_at_0_K_eV": {"Ca": -5.31, "Dy": -7.83}, "in_equilibrium_with": ["O₂ gas at 1000 K and 1 bar", "solid CaO from the Materials Project"]}, "unpaired_electrons_outside_4f_shells": {"+1": 0, "0": 1, "-1": 0}, "capture_of_a_carrier": {"charge_before": 0, "captures": "electron", "zero_phonon_line_eV": 4.48, "relaxation_energy_eV": 1.01, "mean_phonon_energy_meV": 45, "huang_rhys_factor": 22.4, "classical_barrier_to_nonradiative_capture_eV": 2.96, "emission_peak_if_radiative_eV": 3.47, "emission_width_at_300_K_eV": 0.6}}, "bader_charges": {"method": "Bader's partition of r²SCAN's density in our DFT code, on VASP's structures and spins, in units of e. They are usually much smaller than formal charges. For these runs in our DFT code, VASP's structures were stretched evenly by 0.67% in length, to its own lattice for this crystal.", "by_the_cell's_charge": {"+1": {"guest": 1.59, "atom_that_it_replaces": 2.17, "nearest_neighbours": [{"element": "O", "count": 6, "mean_charge": -1.33, "in_the_perfect_crystal": -1.44}]}, "−1": {"guest": 1.58, "atom_that_it_replaces": 2.17, "nearest_neighbours": [{"element": "O", "count": 6, "mean_charge": -1.45, "in_the_perfect_crystal": -1.44}]}}}, "second_code": {"method": "Our DFT code repeated the stable states in r²SCAN as single points on VASP's structures and spins, with its own PAW files and its own energies of the elements. It then searched each for a lower electronic state, with the spin free and the atoms held. The structures, the band edges, any change in a larger supercell and any hydrogen-like estimate are taken from the first calculation, so those aren't checked. For these runs in our DFT code, VASP's structures were stretched evenly by 0.67% in length, to its own lattice for this crystal. For a localised carrier only the closed shell at its structure was repeated, since its energy is taken from that.", "levels_above_valence_band": {"(0/−1)": {"VASP_eV": 0.97, "dft_eV": 0.94, "difference_as_percent_of_the_gap": -0.5}}, "formation_energy_from_the_elements_in_mid_gap": {"dft_eV": 2.34, "difference_as_percent": -11.4}, "search_by_charge": {"+1": "It found no state more than 0.05 eV lower.", "−1": "It found no state more than 0.05 eV lower."}}}, "HSE06": {"method": {"name": "HSE06 supercell at one k-point, with the atoms relaxed from where r²SCAN left them after a search in PBEsol, and corrected for its size, with r²SCAN's changes of energy in a larger supercell of 160 atoms", "program": "Our DFT code, after the semilocal runs in VASP 6.6.1, with our own scripts for the search, the relaxations and the size correction", "known_error": "As it's run here, 22 levels of single acceptors were 0.12 eV from measured ones on average, or 29% of their mean depth. It gave no value for 2 more, which may be the harder ones. The tests of the method as it's run here weren't blind: the calculation, and our rules for which values count, were refined after results on those cases had been seen, though nothing was fitted to them. It usually binds a localised hole less deeply than the study in r²SCAN does."}, "values": {"host_band_gap_eV": 5.46, "stable_charges": [1, -1], "transition_levels": [{"charges": "+1/-1", "above_valence_band_eV": 0.76, "below_conduction_band_eV": 4.7}]}}, "DD-RSH-CAM": {"method": {"name": "DD-RSH-CAM supercell at one k-point, with the atoms relaxed from where r²SCAN left them after a search in PBEsol, and corrected for its size, with r²SCAN's changes of energy in a larger supercell of 160 atoms", "program": "Our DFT code, after the semilocal runs in VASP 6.6.1, with our own scripts for the search, the relaxations and the size correction", "known_error": "As it's run here, 20 levels of single acceptors were 0.53 eV from measured ones on average, or 122% of their mean depth, and mostly too deep. We count that as a miss. It gave no value for 4 more, which may be the harder ones. The tests of the method as it's run here weren't blind: the calculation, and our rules for which values count, were refined after results on those cases had been seen, though nothing was fitted to them. Localised holes have come out over 1 eV too deep, which for Li in MgO is over 150% of the measured depth."}, "values": {"host_band_gap_eV": 6.73, "stable_charges": [2, 1, -1], "further_charges_may_be_stable": true, "transition_levels": [{"charges": "+2/+1", "rests_on": "a bond between the host's own O atoms, which the guest hardly binds or doesn't bind, in the structure that was found", "below_conduction_band_eV": 5.91}, {"charges": "+1/-1", "above_valence_band_eV": 1.73, "below_conduction_band_eV": 4.99}]}}}, "formation_energy_from_the_elements_in_mid_gap": {"about": "The guest comes from its element at 0 K, and any atom that it replaces returns to its own, so no compound limits their chemical potentials. The Fermi level is in the middle of HSE06's gap, and each method has its own lowest charge there. The elements have r²SCAN's structures and magnetic orders in each method, but for weak moments and moves worth under 0.05 eV, and any change that r²SCAN found in a larger supercell is added in each. Unless it's noted otherwise, the r²SCAN and rev-vdW-DF2 values are VASP's, shifted by our DFT code's difference from it on single points in r²SCAN. The HSE06 value comes from the same code and supercells as its levels, with no dispersion forces. The rev-vdW-DF2 value comes from single points in VASP on r²SCAN's structures and spins, at each charge within 0.5 eV of the lowest in r²SCAN. HSE06's and rev-vdW-DF2's formation energies haven't been checked against measurements. The shift of VASP's values is 0.30 eV downwards. The 4f electrons of Dy are held in the core, in the metal too, which may move all these values alike by some tenths of an eV.", "r²SCAN": {"program": "VASP, shifted towards our DFT code", "charge": -1, "energy_eV": 2.34}, "HSE06": {"no_value": "It isn't settled in this method."}, "rev-vdW-DF2": {"program": "VASP, shifted towards our DFT code", "charge": -1, "energy_eV": 2.02}, "agreement": {"on_the_sign": "they agree", "spread_eV": 0.32, "spread_as_percent_of_the_mean_size": 15}}, "explaining_quantities": {"about": "These are for the first supercell, and the charges that came out stable, except those whose energy is only an estimate. Each functional relaxes from the last one's structure, and stops once it's predicted to gain under 8 meV more (16 in r²SCAN, after its first step), so distances may be a few hundredths of an Å off its own minimum, or still the last one's. One k-point can split bonds that should be equal, by as much as 6% for a soft centre in a narrow gap, and so a splitting of that size doesn't show a real distortion. A guest's move off its site may be false too. Orbitals are Kohn–Sham ones at the supercell's one k-point, which misses the band edges, and count from that functional's own valence-band top with no correction for the cell's charge, so they aren't transition levels. The nearest atoms needn't all be bonded.", "host_band_edges_on_r²SCAN's_structure_with_the_mean_potentials_aligned": {"r²SCAN": {"valence_band_top_eV": 0.0, "conduction_band_bottom_eV": 4.52}, "HSE06": {"valence_band_top_eV": -0.75, "conduction_band_bottom_eV": 4.7}}, "host_static_permittivity_in_r²SCAN_principal_values": [12.7, 12.7, 12.7], "r²SCAN": {"moments_and_shares": "within VASP's atomic spheres", "by_charge": {"+1": {"no_atom_moved_in_this_functional": true, "nearest_atoms_Å": {"O": [2.29, 2.34, 2.37, 2.37, 2.38, 2.55]}, "guest_off_its_site_Å": 0.1, "largest_move_of_a_host_atom_Å": 0.89, "the_cell's_moment_μB": 0, "highest_filled_orbital": {"eV": 0.03, "percent_on_the_guest": 0}, "lowest_empty_orbital": {"eV": 3.44, "percent_on_the_guest": 1}}, "0": {"nearest_atoms_Å": {"O": [2.3, 2.35, 2.35, 2.36, 2.36, 2.49]}, "guest_off_its_site_Å": 0.08, "largest_move_of_a_host_atom_Å": 0.15, "percent_of_the_trapped_carrier_on_the_guest": 1}, "-1": {"no_atom_moved_in_this_functional": true, "nearest_atoms_Å": {"O": [2.36, 2.36, 2.36, 2.37, 2.37, 2.37]}, "guest_off_its_site_Å": 0.0, "largest_move_of_a_host_atom_Å": 0.09, "the_cell's_moment_μB": 0, "highest_filled_orbital": {"eV": 0.05, "percent_on_the_guest": 0}, "lowest_empty_orbital": {"eV": 4.99, "percent_on_the_guest": 1}}}}, "HSE06": {"moments_and_shares": "Hirshfeld's and Voronoi's, in our DFT code", "by_charge": {"+1": {"nearest_atoms_Å": {"O": [2.32, 2.34, 2.34, 2.35, 2.54]}, "guest_off_its_site_Å": 0.1, "largest_move_of_a_host_atom_Å": 0.89, "the_cell's_moment_μB": 0, "highest_filled_orbital": {"eV": 0.03, "percent_on_the_guest": 0}, "lowest_empty_orbital": {"eV": 4.89, "percent_on_the_guest": 2}}, "-1": {"nearest_atoms_Å": {"O": [2.34, 2.34, 2.34, 2.35, 2.35, 2.35]}, "guest_off_its_site_Å": 0.0, "largest_move_of_a_host_atom_Å": 0.07, "the_cell's_moment_μB": 0, "highest_filled_orbital": {"eV": 0.04, "percent_on_the_guest": 0}, "lowest_empty_orbital": {"eV": 5.93, "percent_on_the_guest": 1}}}}, "DD-RSH-CAM": {"moments_and_shares": "Hirshfeld's and Voronoi's, in our DFT code", "by_charge": {"+1": {"nearest_atoms_Å": {"O": [2.27, 2.31, 2.34, 2.34, 2.35, 2.53]}, "guest_off_its_site_Å": 0.11, "largest_move_of_a_host_atom_Å": 0.93, "the_cell's_moment_μB": 0, "highest_filled_orbital": {"eV": 0.04, "percent_on_the_guest": 0}, "lowest_empty_orbital": {"eV": 6.7, "percent_on_the_guest": 2}}, "-1": {"nearest_atoms_Å": {"O": [2.34, 2.34, 2.34, 2.34, 2.34, 2.34]}, "guest_off_its_site_Å": 0.0, "largest_move_of_a_host_atom_Å": 0.06, "the_cell's_moment_μB": 0, "highest_filled_orbital": {"eV": 0.04, "percent_on_the_guest": 0}, "lowest_empty_orbital": {"eV": 7.24, "percent_on_the_guest": 1}}}}}, "structure": {"host": {"relaxed_in": "r²SCAN", "relaxed_by": "VASP 6.6.1", "cell": {"a": 10.599}, "sites": [["Dy", "8a", 0, 0, 0], ["Dy", "24d", 0.2823, 0, 0.25], ["O", "48e", 0.0986, 0.1412, 0.6295]], "starting_structure": "a calculated one from the Materials Project"}, "defect_in_r²SCAN": {"supercell_vectors_Å": [[0.0, 0.0, -10.599], [0.0, 10.599, 0.0], [10.599, 0.0, 0.0]], "the_16_nearest_atoms_from_the_guest_by_charge_Å": {"+1": [["O", 1.06, -1.53, -1.34], ["O", 1.5, 1.42, -1.09], ["O", 1.35, -1.1, 1.61], ["O", -1.48, 1.15, -1.44], ["O", -1.61, -1.29, 1.18], ["O", -0.6, 2.2, 1.15], ["Dy", 2.26, 0.01, -2.59], ["Dy", 2.58, -2.29, 0.07], ["Dy", -0.07, 2.67, -2.24], ["O", 0.44, 3.3, 1.14], ["Dy", -0.08, -2.6, 2.38], ["Dy", -2.76, 2.43, -0.04], ["Dy", -2.47, -0.07, 2.79], ["Dy", -0.05, -2.6, -2.91], ["Dy", 2.63, 2.95, -0.04], ["Dy", 2.92, 0.01, 2.71]], "0": [["O", 1.1, -1.48, -1.38], ["O", 1.39, -1.04, 1.58], ["O", -1.56, -1.33, 1.14], ["O", -1.43, 1.18, -1.45], ["O", 1.52, 1.47, -1.06], ["O", -1.11, 1.7, 1.43], ["Dy", 2.63, -2.24, 0.05], ["Dy", 2.29, 0.07, -2.6], ["Dy", -0.02, -2.58, 2.34], ["Dy", -0.01, 2.7, -2.26], ["Dy", -2.37, -0.01, 2.69], ["Dy", -2.74, 2.41, -0.04], ["Dy", 0.0, -2.57, -2.95], ["Dy", -2.66, -2.92, 0.04], ["Dy", -2.99, 0.08, -2.61], ["Dy", 2.97, 0.06, 2.68]], "-1": [["O", -1.11, 1.54, 1.41], ["O", 1.54, 1.41, -1.11], ["O", 1.41, -1.11, 1.54], ["O", -1.41, 1.1, -1.55], ["O", -1.55, -1.41, 1.1], ["O", 1.11, -1.55, -1.41], ["Dy", -2.3, 0.0, 2.63], ["Dy", -2.63, 2.3, -0.01], ["Dy", -0.01, -2.64, 2.3], ["Dy", 0.01, 2.63, -2.3], ["Dy", 2.3, -0.01, -2.64], ["Dy", 2.63, -2.31, 0.0], ["Dy", -0.01, 2.64, 2.98], ["Dy", 2.98, -0.02, 2.64], ["Dy", 2.64, 2.98, -0.01], ["Dy", -2.64, -2.99, 0.01]]}}}, "notes": {"on all the methods": ["Charges from +3 to −1 were calculated, in a supercell of 80 atoms whose images lie 10.6 Å apart. There, at one mean-value k-point, away from Γ, VASP relaxed 86 defect structures with PBEsol, and then, with r²SCAN, the best at each charge that the defect held. A relaxation stops, often at its first step in the second functional, once it is predicted to gain under 4 meV more in the first or 8 meV in the second (16 after its first step), and that gain is counted. One that runs out of steps may have up to 50 meV left. The size correction (after Kumagai and Oba) uses a static permittivity of 12.7. Of the structures in PBEsol, 28 began from random distortions on the reported site, at charges of +2, +1 and −1, and 24 of these came to no usable end. Where PBEsol left other forms near the best there, the lowest few were relaxed in r²SCAN too. Next, two in PBEsol began from the best structure of a nearby charge. Last, at +1, eight in PBEsol began with two of the host's O atoms joined, which led to a lower state at a charge of +1. That stage, with its finds carried to nearby charges, lowered the first supercell's own state by 0.53 eV at +1. Each of two sites of Dy had its own search through the charges. The numbers here are for the site Dy1, on which the defect costs least in r²SCAN, to within 0.05 eV, at a charge of 0.", "The levels on the other site are only for information, and are from r²SCAN's energies in the first supercell, counted from HSE06's valence-band top. On Dy2 it costs 0.09 eV more in mid-gap, and has (+1/0) unsettled at 0.56 eV; (0/−1) at 0.98 eV.", "This Ca has no valence electron left to give once the defect's charge is −1, so at +1 the further holes are on the host's atoms.", "Only the nearest neighbours are listed, so longer bonds may be left out.", "An element's sites are numbered in the order in which the structure lists them.", "Every value leaves out spin–orbit coupling, which in r²SCAN narrows the host's gap by 0.02 eV (0%).", "The host was relaxed with its symmetry kept. On a coarser k-mesh that both codes took, VASP's gap with the supercell's PAW files differs from our DFT code's in HSE06 by +0.041 eV (+0.7%), and in DD-RSH-CAM by +0.044 eV (+0.7%). The conduction-band bottom is set by our DFT code's gap, so depths below it from VASP's cells would change by as much against VASP's own.", "DD-RSH-CAM's share of exact exchange comes from the electronic permittivity in r²SCAN, and wasn't made self-consistent. Fitted to the screening in the random-phase approximation on r²SCAN's bands, its inverse range is 1.41 Å⁻¹.", "The search can still miss a lower structure. In 91 settled defects of a random sample, twelve further random starting structures at each charge that they held lowered the least energy at some Fermi level by over 0.1 eV in 11, in r²SCAN's first supercell. The median of those falls was 0.4 eV (17% of the gap), and the largest 1.9 eV. Counting unstable charges too, 27 of 424 states fell by over 0.1 eV. This record's values include no such further random structures.", "Our DFT code ran the hybrids, and any G₀W₀, on VASP's lattice, where its own r²SCAN has this crystal under a pressure of 3.3 GPa. ", "To scale any error here, 0.1 eV is 1.8% of this crystal's gap in HSE06. The tests and other runs of ours that the methods' notes cite mostly used earlier builds of the programs."], "on r²SCAN": ["Aligned by the mean electrostatic potential, HSE06's valence-band top lies 0.75 eV below r²SCAN's, and its conduction-band bottom 0.18 eV above r²SCAN's, whose gap is 4.52 eV with the supercell's settings. The 4f electrons of Dy are held in the core, so any band edge, level or trapping that they would bring is left out. Unless it is said below, a deep level stays put while those edges move, so its depth changes by that edge's shift.", "With r²SCAN, VASP also relaxed the states that are stable or nearly so in a larger supercell, of 160 atoms whose images lie 15.0 Å apart, and corrected them likewise. That changed their energies by +0.06 eV at +1, −0.01 eV at 0 with the hole trapped and 0.00 eV at −1. The results include those changes, while the structures and the relaxation that follows a capture are the first cell's. Any other charge takes the change of the nearest one that was repeated without a trapped carrier. Counting from the valence-band top, the first cell alone gave (+1/0) unsettled at 0.45 eV; (0/−1) at 0.96 eV.", "The level (+1/0) isn't settled, since if the localised hole comes out too deep, it comes out too near the valence band. The crossing (+1/−1) doesn't depend on that, and lies 0.68 eV above the valence-band top. At the level (0/−1) the hole is localised on a single O (one with 1 Ca and 3 Dy neighbours). Its energy is taken from the orbital that it empties, in the distorted cell with that orbital filled, since r²SCAN would spread it out, and moves with the valence-band top from r²SCAN to HSE06.", "At a charge of 0 the defect has the localised hole. 65% of its orbital is on one O, with 8% on another O nearby.", "At a charge of 0 the defect can capture an electron from the conduction-band bottom, which frees 4.48 eV. The atoms then move, by 2.9 amu^½ Å in mass-weighted distance, and give 1.01 eV to phonons, so the emission peaks at 3.47 eV. Of that relaxation, 0.30 eV is the correction for the cell's size, mostly for the ions' polarisation beyond it. The motion and its forces are only those within the cell. By the forces that set off that motion, the phonons' mean energy is 45 meV, and so the Huang–Rhys factor is 22. That makes the band 0.50 eV wide at half its height in the cold, and 0.60 eV at 300 K. The two states' parabolas cross 3.0 eV up, which is the classical barrier to capture without light. Any error in HSE06's gap passes into these energies. Stiff modes rule the phonons' mean energy, so the Huang–Rhys factor is a lower bound. In our tests of an earlier version of this method in GaN, emission peaks were 0.15 to 0.9 eV too low, or 4 to 26% of its gap.", "By this method a hole also traps itself in the perfect crystal, by 0.48 eV, so no more than the rest of its depth binds it to the defect.", "These numbers aren't settled, and are only for information. Counted from the valence-band top, the runs put the level (+1/0) at 0.39 eV.", "O₂ is taken as no richer than at 1000 K and 1 bar, and all else is at 0 K. With the Fermi level less than 2.91 eV below the conduction-band bottom its energy is below zero, so it would form until it had pushed the Fermi level back.", "The charge 0 is stable by only 0.29 eV, which is within this method's error, so it may not be stable at all. HSE06 often makes so wide a gap too narrow, by a few tenths of an eV or, in the widest, by over 2 eV, so levels may lie further from one edge or both than is given, and one just inside the true gap may be missed. The edges' error also passes into the formation energies of charged states, and of those with a shallow or localised carrier.", "The chemical potentials rest on energies at 0 K in r²SCAN, by our DFT code, of the elements, the host and any competing phases, each relaxed within its symmetry and searched for lower magnetic states in small cells. Those phases were picked from lists of known and predicted crystals by earlier calculations and learned potentials' estimates, so one may have been missed. Unmeasured cells that seem to be only the host with a little of the guest weren't counted.", "In our DFT code's runs too the 4f electrons of Dy were held in the core, which can put a potential that is counted from the metal some tenths of an eV off.", "Between the charges +1 and −1 this Ca's Bader charge changes by only 0.01 e, so the carriers that make that difference probably lie mostly on the host's atoms."], "on HSE06": ["Our DFT code then relaxed the perfect cell and four of the defect's structures in HSE06, on the same lattice. The perfect cell's atoms hardly moved. The valence-band top and the gap of 5.46 eV are HSE06's by our DFT code for the crystal's own cell, whose atoms were relaxed likewise, but on a k-mesh and with its symmetry kept. That widened the gap by 0.01 eV. The 4f electrons of Dy are held in the core, so any band edge, level or trapping that they would bring is left out.", "At each structure's end our DFT code searched for a lower electronic state, with the net spin free. The atoms were held in that search, so it can miss a state that is lower only once they have moved. For the states that count it found none more than 0.03 eV lower.", "With r²SCAN, VASP also relaxed the states that are stable or nearly so in a larger supercell, of 160 atoms whose images lie 15.0 Å apart, and corrected them likewise. That changed their energies by +0.06 eV at +1, −0.01 eV at 0 and 0.00 eV at −1. HSE06 wasn't run in that cell, and its energies at those charges are given the same changes. Any other charge takes the change of the nearest one that was repeated without a trapped carrier. Where its own hole is spread and not trapped, that state takes the change of the one without it.", "As the Fermi level rises through the gap, the defect's charge goes from +1 to −1. (+1/−1) lies 0.76 eV above the valence-band top and 4.70 eV below the conduction-band bottom. It takes more than one electron at once (negative U), and there the charge 0 lies 0.19 eV higher.", "Counting from the valence-band top, the study from r²SCAN's energies, in HSE06's gap of 5.45 eV on r²SCAN's structure, has (+1/0) unsettled at 0.39 eV; (0/−1) at 0.97 eV. That study's energy at a charge of 0 isn't plain r²SCAN's, whose self-interaction tends to spread a carrier. The trapped hole's energy is taken from its orbital, as calculated in the same structure without that carrier.", "The defect's own relaxation in HSE06 gained 0.36 eV at +2, 0.02 eV at +1, 0.02 eV at 0 and 0.01 eV at −1. With self-interaction taken out, the study in r²SCAN traps a hole 0.97 eV from the valence-band top, at a charge of 0. Methods can differ by half an eV or more on such a carrier, even on one structure.", "The following capture's numbers are only for information, and aren't settled, since one of its two states isn't counted as stable. At a charge of 0 the defect can capture an electron from the conduction-band bottom, which frees 4.89 eV. The atoms then move, by 3.1 amu^½ Å in mass-weighted distance, and give 1.13 eV to phonons, so the emission peaks at 3.77 eV. Of that relaxation, 0.31 eV is the correction for the cell's size, mostly for the ions' polarisation beyond it. The motion and its forces are only those within the cell. By the forces that set off that motion, the phonons' mean energy is 46 meV, and so the Huang–Rhys factor is 25. That makes the band 0.53 eV wide at half its height in the cold, and 0.63 eV at 300 K. The two states' parabolas cross 3.2 eV up, which is the classical barrier to capture without light. Any error in HSE06's gap passes into these energies. This capture is at the level (0/−1), 0.57 eV above the valence-band top and 4.89 eV below the conduction-band bottom. That isn't among the levels above, since the state at a charge of 0 misses being stable by 0.19 eV where it comes nearest.", "HSE06 often makes so wide a gap too narrow, by a few tenths of an eV or, in the widest, by over 2 eV, so levels may lie further from one edge or both than is given, and one just inside the true gap may be missed."], "on DD-RSH-CAM": ["Our DFT code then relaxed the perfect cell and four of the defect's structures in DD-RSH-CAM, on the same lattice. The perfect cell's atoms hardly moved. The valence-band top and the gap of 6.73 eV are DD-RSH-CAM's by our DFT code for the crystal's own cell, whose atoms were relaxed likewise, but on a k-mesh and with its symmetry kept. That narrowed the gap by 0.01 eV. The 4f electrons of Dy are held in the core, so any band edge, level or trapping that they would bring is left out. DD-RSH-CAM's share of exact exchange falls from 100% at short range to 25% at long range, which is the inverse of the crystal's electronic permittivity, and is half way between at 0.3 Å.", "At each structure's end our DFT code searched for a lower electronic state, with the net spin free. The atoms were held in that search, so it can miss a state that is lower only once they have moved. For the states that count it found none more than 0.03 eV lower.", "With r²SCAN, VASP also relaxed the states that are stable or nearly so in a larger supercell, of 160 atoms whose images lie 15.0 Å apart, and corrected them likewise. That changed their energies by +0.06 eV at +1, −0.01 eV at 0 and 0.00 eV at −1. DD-RSH-CAM wasn't run in that cell, and its energies at those charges are given the same changes. Any other charge takes the change of the nearest one that was repeated without a trapped carrier. Where its own hole is spread and not trapped, that state takes the change of the one without it.", "As the Fermi level rises through the gap, the defect's charge goes from +2 to +1, then −1. (+2/+1) lies 0.82 eV above the valence-band top and 5.91 eV below the conduction-band bottom. (+1/−1) lies 1.73 eV above the valence-band top and 4.99 eV below the conduction-band bottom. It takes more than one electron at once, but there the charge 0 lies 0.00 eV higher, so near that a negative U isn't shown.", "Counting from the valence-band top, the study from r²SCAN's energies, in HSE06's gap of 5.5 eV, has (+1/0) unsettled at 0.39 eV; (0/−1) at 0.97 eV. That puts (0/−1) 4.48 eV below HSE06's conduction-band bottom. That study's energy at a charge of 0 isn't plain r²SCAN's, whose self-interaction tends to spread a carrier. The trapped hole's energy is taken from its orbital, as calculated in the same structure without that carrier.", "The defect's own relaxation in DD-RSH-CAM gained 0.84 eV at +2, 0.07 eV at +1, 0.06 eV at 0 and 0.01 eV at −1. With self-interaction taken out, the study in r²SCAN traps a hole 0.97 eV from the valence-band top, at a charge of 0. Methods can differ by half an eV or more on such a carrier, even on one structure.", "The following capture's numbers are only for information, and aren't settled, since one of its two states isn't counted as stable. At a charge of 0 the defect can capture an electron from the conduction-band bottom, which frees 5.00 eV. The atoms then move, by 3.6 amu^½ Å in mass-weighted distance, and give 1.36 eV to phonons, so the emission peaks at 3.64 eV. Of that relaxation, 0.32 eV is the correction for the cell's size, mostly for the ions' polarisation beyond it. The motion and its forces are only those within the cell. By the forces that set off that motion, the phonons' mean energy is 45 meV, and so the Huang–Rhys factor is 30. That makes the band 0.58 eV wide at half its height in the cold, and 0.70 eV at 300 K. The two states' parabolas cross 2.4 eV up, which is the classical barrier to capture without light. Any error in DD-RSH-CAM's gap passes into these energies. This capture is at the level (0/−1), 1.73 eV above the valence-band top and 5.00 eV below the conduction-band bottom. That isn't among the levels above, since the state at a charge of 0 misses being stable by 0.00 eV where it comes nearest.", "In our tests on oxides of Zn, Cd or main-group metals, DD-RSH-CAM's gap was usually wider than the measured one, in nine of them by 0.7 eV on average. So this gap may be too wide, and levels may lie nearer one edge or both than is given.", "The search can miss holes that are trapped on separate anions, and the hybrid was given a further start for them only where its notes say so, on one choice of atoms. So a state with several holes may lie lower than any here, by some tenths of an eV or more, which would move or add levels on the valence band's side."]}, "run_times": ["HSE06 single point, with a search for lower states, in our DFT code, 2 runs (80 atoms): 390 to 470 s each on 8 vCPUs (AMD EPYC, Intel Xeon).", "HSE06 relaxation, with a search for lower states, in our DFT code, 5 runs (80 atoms): 262 to 4,885 s each on 8 vCPUs (AMD EPYC, Intel Xeon).", "HSE06 band edges of the host in our DFT code (40 atoms): 62 s on 16 vCPUs (AMD EPYC).", "HSE06 relaxation of the host's own cell in our DFT code (40 atoms): 125 s on 8 vCPUs (AMD EPYC).", "HSE06 band edges of the host in our DFT code (40 atoms): 200 s on 8 vCPUs (Intel Xeon).", "DD-RSH-CAM single point, with a search for lower states, in our DFT code, 2 runs (80 atoms): 574 to 939 s each on 8 vCPUs (AMD EPYC, Intel Xeon).", "DD-RSH-CAM relaxation, with a search for lower states, in our DFT code, 5 runs (80 atoms): 232 to 3,291 s each on 8 vCPUs (AMD EPYC, Intel Xeon).", "DD-RSH-CAM band edges of the host in our DFT code (40 atoms): 78 s on 16 vCPUs (AMD EPYC).", "DD-RSH-CAM relaxation of the host's own cell in our DFT code (40 atoms): 244 s on 8 vCPUs (AMD EPYC).", "DD-RSH-CAM band edges of the host in our DFT code (40 atoms): 572 s on 8 vCPUs (Intel Xeon).", "HSE06 single point of a reference in our DFT code, 2 runs (1 to 2 atoms): 13 to 31 s each on 8 vCPUs (AMD EPYC).", "r²SCAN single point, with a search for lower states, in our DFT code, 4 runs (80 atoms): 59 to 332 s each on 8 vCPUs (AMD EPYC, Intel Xeon).", "r²SCAN single point of a reference in our DFT code, 2 runs (1 to 2 atoms): 3 to 4 s each on 8 vCPUs (AMD EPYC)."]}